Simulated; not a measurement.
{"series": "The residual resistivity of CaSi2 (space group R-3m) with defects, about 6 for each 100 of all the crystal's sites", "what_changes": "the defect", "about": "These values are gathered from the members' own records, and the series may have further members that aren't given here. A pair of members is compared in the methods that have both. The methods disagree on it if two put it in opposite orders, each by more than any stated margin, and it's otherwise too close to tell if one is within that margin. Signs are counted likewise. A percentage is null where the mean size is within the margin. Agreement between methods doesn't show that they're right.", "quantities": [{"quantity": "the residual resistivity, in µΩ·cm", "methods_and_checks": ["The Kubo–Greenwood formula on plane-wave DFT in VASP, with our own extrapolation from an added scattering rate η to none, in three random supercells of about 200 sites, with their atoms at rest after relaxations by a learned potential and then PBEsol. The cells' scatter leaves a value unsure by several per cent or more, in all the methods alike, so close members' order is unsure. We didn't calculate whether a crystal would hold so much disorder. We compared about 680 of our results with about 3 defects for each 100 sites, in PBEsol, with the dilute limit by another method and program, which they needn't match exactly. In hosts with ample carriers, about 530 defects with no spin gave a median of 0.99 times that limit, with four fifths between 0.78 and 1.22 times, and all between 0.3 and 2.5. Another 70 weak scatterers, whose limit is under 5 µΩ·cm, gave 0.8 to 2.3 times, and 34 that were run with spin 0.2 to 1.9. In semimetals and other hosts with few carriers, 46 gave 0.1 to 3.3 times. That leaves out the cases that we call unresolved and ten whose guests lay in another place, and no larger amount was compared. The functionals share these errors, so their spread is no bound on them. This method narrowly passed its lab check on crystals. r²SCAN (or PBEsol, for three with moments) was off by a factor of 1.32 on average, where our limit for passing is 1.35, against the measured residual resistivities of 21 crystals with 2 to 26% of vacancies or solutes. It gave 0.6 to 1.3 times the measured value, but 3.5 times for one nitride whose perfect crystal is unstable. It put in the right order all ten pairs that differ only in amount, and whose measured values differ by over 20%. None had interstitials or exchanged atoms, and none was of NiAl, TiN, Ru, Mo, Rh or Ir."], "members": [{"member": "Ca on sites of Si", "note": "Above about 300 µΩ·cm, localisation and the functionals' too small gaps matter, so the true value may be far higher. In the relaxation up to 17% of a cell's atoms on sites moved by over 0.6 Å, so the lattice has partly rebuilt itself, and the name says only how it began. A cell changed its shape by 3%, which a film's surroundings might not allow.", "r²SCAN": 494.0, "PBEsol": 378.0, "LDA": 385.0}, {"member": "Si on sites of Ca", "note": "Above about 300 µΩ·cm, localisation and the functionals' too small gaps matter, so the true value may be far higher. In the relaxation up to 18 of a cell's atoms on sites moved by over 0.6 Å, so many of its defects may have changed their form, and the name says only how they began. A relaxation stopped early, with forces of up to 0.10 eV/Å and pressures of up to 0.1 GPa.", "r²SCAN": 311.0, "PBEsol": 240.0, "LDA": 246.0}, {"member": "vacancies on sites of Ca", "note": "In r²SCAN, PBEsol and LDA the cells differ so much that the value is over 15% unsure.", "r²SCAN": 265.0, "PBEsol": 255.0, "LDA": 259.0}, {"member": "vacancies on sites of Si", "note": "In r²SCAN, PBEsol and LDA the cells differ so much that the value is over 15% unsure. Above about 300 µΩ·cm, localisation and the functionals' too small gaps matter, so the true value may be far higher. The methods differ by over 30%.", "r²SCAN": 458.0, "PBEsol": 294.0, "LDA": 304.0}], "agreement": {"margin": 2.0, "all methods": {"on_each_member's_sign": {"agree": 4, "disagree": 0}, "on_each_pair's_order": {"agree": 5, "disagree": 1}}, "PBEsol against r²SCAN": {"on_each_member's_sign": {"agree": 4, "disagree": 0}, "on_each_pair's_order": {"agree": 5, "disagree": 1}, "mean_difference": -90.2, "mean_absolute_difference_as_percent_of_the_mean_size": 23.6, "mean_absolute_difference_in_changes_between_members_as_percent_of_their_mean_size": 60.8}, "LDA against r²SCAN": {"on_each_member's_sign": {"agree": 4, "disagree": 0}, "on_each_pair's_order": {"agree": 5, "disagree": 1}, "mean_difference": -83.5, "mean_absolute_difference_as_percent_of_the_mean_size": 21.9, "mean_absolute_difference_in_changes_between_members_as_percent_of_their_mean_size": 58.5}}}]}